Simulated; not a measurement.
{"formula": "SrCa2WN4", "space_group": "Pmn2_1", "property": "lattice thermal conductivity", "of": {"temperature_K": 300}, "method": {"name": "the phonons' Boltzmann equation with three-phonon, four-phonon and isotope scattering, and wave-like tunnelling between branches, on forces from r²SCAN", "program": "The DFT code, phono3py 4.13 and FourPhonon 1.3, with our own scripts for the force constants", "known_error": "In our test of r²SCAN near 300 K on 44 crystals that are bonded in three dimensions, it lay typically 13% above single crystals' measured values and 50% above polycrystals', and one in ten was off by a factor of 2."}, "notes": ["Sr and Ca are ordered here on sites with like surroundings, over which a real sample may mix them at random. The conductivity is the ordered model's. Scattering by disorder is left out, so the disordered alloy's may be several times lower, above all where it mixes unlike masses.", "The conductivity is a mean over directions, for the perfect lattice as it is at 0 K, whether or not that survives to this temperature.", "The force constants were fitted to the forces in 86 randomly displaced supercells, with Born charges found by perturbation theory with r²SCAN.", "The strongest bonds set the cubic forces' share, which says little of a loosely held atom.", "The carriers' medians are weighted by the heat that each mode carries, and that of the free path needn't be the product of the other two. These medians follow whichever modes still carry the heat, so more scattering can raise them.", "Branches are counted from the lowest at each wavevector.", "The phonons' mesh has 441 wavevectors, and a listed mode's share of the heat is that of all its equivalent wavevectors together. The modes nearest Γ also stand for the longer waves that the mesh misses, so their shares, and those of the lowest frequencies, depend on the mesh.", "Tunnelling between branches is in the conductivity, and is left out of the shares of the heat and of the medians.", "An element's sites are numbered in the order in which the structure lists them.", "Wavevectors q are in the reciprocal axes of the conventional cell.", "The values leave out spin–orbit coupling.", "The remaining notes are on the crystal's structure and ground state.", "The gap in r²SCAN is typically 20 to 30% too narrow, by our tests."], "caution": "Some of these results are doubtful; see the notes after them.", "structure": {"cell": {"a": 7.8, "b": 6.479, "c": 5.544}, "sites": [["Sr", "2a", 0, 0.1552, 0], ["Ca", "4b", 0.245, 0.3265, 0.4922], ["W", "2a", 0, 0.8149, 0.4651], ["N", "2a", 0, 0.1023, 0.5287], ["N", "2a", 0, 0.7974, 0.1324], ["N", "4b", 0.2031, 0.6826, 0.5658]], "relaxed_in": "r²SCAN", "starting_structure": "a calculated one from the Alexandria database"}, "values": {"conductivity_W_per_m_K": 6.8, "conductivity_by_axis_W_per_m_K": {"a": 7.8, "b": 4.8, "c": 7.9}, "isotopically_pure_conductivity_W_per_m_K": 6.9, "conductivity_in_100_nm_grains_W_per_m_K": 4.2, "conductivity_by_axis_within_one_100_nm_grain_W_per_m_K": {"a": 4.9, "b": 2.8, "c": 5.1}, "frequency_below_which_heat_is_carried_in_100_nm_grains_cm-1": {"50%": 69, "90%": 177}, "percent_of_heat_by_the_lowest_three_branches_in_100_nm_grains": 56, "lattice_thermal_diffusivity_mm2_per_s": 3.7, "isochoric_heat_capacity_MJ_per_m3_K": 1.84, "heat_carriers": {"median_free_path_nm": 52, "median_speed_km_per_s": 2.6, "median_lifetime_ps": 19, "percent_of_heat_capacity_that_carries_half_the_heat": 1.2}, "frequency_below_which_heat_is_carried_cm-1": {"50%": 49, "90%": 143}, "percent_of_heat_by_frequency_cm-1": {"0 to 20": 9, "20 to 40": 26, "40 to 60": 24, "60 to 80": 16, "80 to 100": 5, "100 to 120": 6, "120 to 140": 4, "140 to 160": 2, "160 to 180": 2, "180 to 200": 1, "over 200": 4}, "percent_of_heat_by_branch": {"1": 19, "2": 30, "3": 22, "4": 5, "5": 3, "6": 2, "7 to 48": 19}, "modes_that_carry_the_most_heat": [{"branch": 2, "at": "q = (0, 0, 1/9)", "equivalent_wavevectors": 2, "frequency_cm-1": 22, "speed_km_per_s": 3.2, "lifetime_ps": 140, "percent_of_heat": 2.8}, {"branch": 3, "at": "q = (1/7, 1/7, 1/9)", "equivalent_wavevectors": 8, "frequency_cm-1": 61, "speed_km_per_s": 4.8, "lifetime_ps": 21, "percent_of_heat": 2.8}, {"branch": 2, "at": "q = (1/7, 0, 0)", "equivalent_wavevectors": 2, "frequency_cm-1": 20, "speed_km_per_s": 3.2, "lifetime_ps": 150, "percent_of_heat": 2.6}, {"branch": 2, "at": "q = (0, 1/7, 0)", "equivalent_wavevectors": 2, "frequency_cm-1": 22, "speed_km_per_s": 3.0, "lifetime_ps": 140, "percent_of_heat": 2.5}, {"branch": 3, "at": "q = (1/7, 0, 1/9)", "equivalent_wavevectors": 4, "frequency_cm-1": 49, "speed_km_per_s": 5.3, "lifetime_ps": 26, "percent_of_heat": 2.3}, {"branch": 2, "at": "q = (1/7, 1/7, 0)", "equivalent_wavevectors": 4, "frequency_cm-1": 30, "speed_km_per_s": 3.0, "lifetime_ps": 77, "percent_of_heat": 2.3}, {"branch": 3, "at": "q = (1/7, 0, 0)", "equivalent_wavevectors": 2, "frequency_cm-1": 32, "speed_km_per_s": 5.2, "lifetime_ps": 48, "percent_of_heat": 2.1}, {"branch": 3, "at": "q = (0, 1/7, 1/9)", "equivalent_wavevectors": 4, "frequency_cm-1": 49, "speed_km_per_s": 4.6, "lifetime_ps": 29, "percent_of_heat": 2.1}], "heat_capacity_weighted_anharmonic_linewidth_percent_of_frequency": 1.8, "cubic_forces_at_classical_thermal_displacements_percent_of_harmonic": 15, "four_phonon_percent_of_heat_carrying_phonons_scattering": 5, "tunnelling_percent_of_conductivity": 3}, "ground_state": {"method": "r²SCAN", "program": "dft", "energy_above_hull_meV_per_atom": 18, "magnetic_order": "none"}, "notes_on_the_results": {"notes": ["The conductivity would be 5% higher without four-phonon scattering, and 1% lower in the relaxation-time approximation.", "Our own correction for the longest sound waves, which phono3py's mesh samples poorly, gives 13% of the conductivity.", "The grains' walls are taken to scatter every phonon. The conductivity in grains includes 0.22 W/(m K) of tunnelling, which was calculated again with the walls' scattering added to the modes' widths. The values by axis within one grain include tunnelling.", "Tunnelling isn't calculated again for the mean values without four-phonon scattering and with one isotope of each element, but is held at 0.22 W/(m K).", "By the fitted force constants, the lowest optical mode at Γ is 78 cm⁻¹, moving the atoms mostly along a, with 44% of its kinetic energy on Sr, 34% on W and 16% on N (14% on N3); and the lowest mode of the waves that double the cell, at q = (0, 1/2, 0), is 21 cm⁻¹, with 47% of its kinetic energy on Sr, 31% on Ca and 21% on N (15% on N3). Under 40 cm⁻¹ the fit can be off by tens of cm⁻¹, and can hide a weak instability. A mode can be low because its atoms are heavy, so these shares needn't show which atom is held most loosely.", "In its harmonic spectrum, by frozen waves, a mode at Γ or on the zone's boundary is too soft, beside the calculation's noise, to be sure of its frequency or that it's real.", "The remaining notes are on the crystal's structure and ground state.", "The crystal lies 18 meV per atom above another structure of this formula, a measured one (COD 7222546) in space group Pbca."]}, "run_times": {"this_property": ["Drawing of randomly displaced supercells: 2 s on 4 vCPUs (Intel Xeon).", "r²SCAN single point, 74 runs: from 8 s (48 atoms, 2×2×2 k-mesh) to 24 s (80 atoms, 2×2×2 k-mesh) on 16 vCPUs (AMD EPYC), summing to 16 min.", "r²SCAN single point, 16 runs: from 17 s (48 atoms, 4 k-points) to 28 s (80 atoms, 2 k-points) on 4 vCPUs (AMD EPYC), summing to 6.0 min.", "r²SCAN DFPT permittivity and Born charges with their ground state (16 atoms, 36 k-points, further k-points of its own for the field's response): 13 s on 16 vCPUs (AMD EPYC).", "phono3py and FourPhonon, phonon Boltzmann transport with three-phonon scattering and randomly sampled four-phonon processes, after a fit of force constants to given forces (16 atoms, 441 three-phonon q-points): 3.3 min on 16 vCPUs (Intel Xeon).", "Together these used 5.5 vCPU-hours."]}}